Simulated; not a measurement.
{"subject": "A step of wet etching: the Si–O bond of Si(CH₂CH₂CF₃)(CH₃)₂–OSiH₃, attacked in water by OH⁻, with 3 further water molecules", "context": "The cluster is a free molecule that stands for one site of a silylated oxide or low-k film, with no lattice to hold it. The etchant is met in TMAH, KOH and ammonia baths. Clusters and etchants are crossed systematically, so this needn't be a workable etch, and one step's rate isn't a film's etch rate.", "cluster_smiles": "C[Si:1](C)(CCC(F)(F)F)[O:2][SiH3]", "etchant_smiles": "[OH-:3]", "numbered_atoms": "1 is the centre, 2 leaves it, and 3 or an atom like it attacks. Protons on N, O, S and halogens are free to move, so the names are of the starting forms.", "total_charge": -1, "method": {"search": "A learned potential (OrbMol-v2), with a correction for the solvent that we fitted to DFT, searched at random for the complexes, intermediates and saddles, with protons passing directly or by way of the other molecules. It kept only paths on which the named etchant breaks the named bond, though a water may bind the centre too, and which leave the cluster's other bonds whole. So an attack by another of the molecules, on another bond or on a capping group may be faster. Most of that search ran on a quicker network that we taught to copy the potential, which then refined the lowest. All structures are closed shells, so no path by way of radicals, or of the solid's own electrons and holes, was searched.", "structures_and_vibrations": "B3LYP-D4 in PySCF, in a C-PCM continuum of water with SMD's radii (but at least 2 Å for metals), then converged the lowest candidates, followed each saddle downhill to both its ends by relaxations in short steps, and gave the vibrations, by differences of its forces. Its basis is def2-SVP on H to F, and def2-TZVP on heavier atoms without the main groups' f functions, with diffuse functions on N, chalcogens and halogens. Every structure, vibration and energy here is from DFT or beyond. ", "energies": "Final energies are single points by PySCF, in the def2-TZVPD basis with density fitting, in SMD's continuum of water at 25 °C, with SMD18's radii for Br and I and at least 2 Å for each metal. Elements past Kr have def2's scalar-relativistic core potentials, and there is no other relativity, no spin–orbit coupling and no counterpoise correction. The second continuum is C-PCM, with 1.2 times the van der Waals radii (1.32 Å for H, and at least 2.4 Å for metals) and no surface tensions. The values in a vacuum are on the same structures. There most ions with two or more negative charges don't bind their last electrons, which only the basis holds in. CCSD(T) is a composite estimate of its basis limit in a vacuum, with ωB97M-V's solvation energy added: Hartree–Fock in quadruple zeta, MP2's correlation extrapolated from triple and quadruple zeta (both by PySCF), and Psi4's DLPNO-CCSD(T) less its local MP2 in triple zeta, with its normal cut-offs, but for a tight one on pairs and looser ones on triples. The bases are jun-cc-pV(n+d)Z for H, B to F and Al to Cl, cc-pwCVnZ for the d block, and aug-cc-pwCVnZ less its highest diffuse shell for the heavier p block, with core potentials from Cu on. The d block's outer cores and the heavier p block's d shells are correlated, and other cores are frozen. On 14 small reactions of ours, the local approximation was 0.014 eV (0.6% of their mean size) from canonical CCSD(T) on average, and at most 0.04 eV (3%), and bound every complex a little too weakly.", "charges_and_bond_orders": "Charges, Wiberg's bond orders (both in intrinsic atomic orbitals) and frontier levels are ωB97M-V's in SMD. Atoms are numbered by their lines in that point's own structure, and angles are in degrees.", "free_energies": "A free energy adds to each method's energy the zero-point and thermal terms of a rigid rotor and harmonic oscillator, with Grimme's free-rotor entropy for soft modes, at 1 mol/L. Each state is the lowest arrangement that was found for it, with no symmetry number or entropy of conformers, so values are for one bond. Changes of conformer and of hydrogen bonds, the moves of protons away from an intermediate's centre or within the reactants' and products' complexes, and a metal's uptake of water are all taken to be fast.", "barriers_and_rates": "The barrier is the largest rise in free energy along the path, from the separate reactants, their complex, or any intermediate that is reached before that rise's top. B3LYP-D4, with estimated thermal terms, judges which minima off the path are so reached. But where such a minimum seemed deep enough to raise the barrier, and its way in lay within about 30 kJ/mol of that top, ωB97M-V at 25 °C settles it for all methods. Every method's barrier is along the path that is lowest by ωB97M-V, which needn't be its own lowest. Rates are Eyring's, with no tunnelling or recrossing. The continuum is that of pure water at 25 °C at every temperature, which is a rough stand-in for a hot or concentrated bath, and its own entropy is counted in the energy. Bringing molecules together costs a gas's entropy here, so a barrier from the separate reactants probably grows too fast with temperature, by roughly 15 kJ/mol in 100 K, and these rates give no reliable activation energy."}, "known_errors": "These calculations missed their check against measurements, in every method. On 31 measured rates of molecules in water, ωB97M-V's barriers are 13 kJ/mol (17%) off on average, which is over a hundredfold in rate. It orders 49 of 53 clearly different pairs of molecules' rates rightly, but its differences are about as far off as the measured ones are large. Against 19 etch rates of Si, Ge and their compounds, each taken as one site's barrier, it's 27 kJ/mol (30%) off, and orders only 16 of 21 clear pairs rightly, so it doesn't predict selectivities. Its 22 activation energies are 30 kJ/mol (51%) too low on average. No molecule tested an oxidation, fluoride's attack on Si, or any bond of Si or Ge but Si–O, and nothing tested HfO₂, ZrO₂, a low-k film or any III–V compound but AlN. For Si–O bonds, ωB97M-V's barriers are 13 kJ/mol (19%) too high on average for four methylsiloxanes with H₃O⁺ and OH⁻, but 30 (30%) too low against six etch rates of silica. Water's own path also runs in such a bath, so a barrier above water's doesn't mean that this etchant slows the step. In our own tests, three new searches in place of the one, with an earlier and less thorough way of following them up, moved 102 barriers by 4 kJ/mol (6%) on average, 13 of them by over 10, and by at most 26. Converging and vibrating the structures again in a triple-zeta basis on every atom moved 21 smaller cases' barriers by 1.2 kJ/mol (1.4%) on average, and by at most 4. The forces leave out the grid's response. Adding it, on a finer grid, moved 34 structures' free energies by 0.3 kJ/mol on average (0.4% of a typical barrier), and by at most 3.", "separate_reactants": {"about": "The zero of every level is the cluster alone at 1 mol/L, and the etchant together with its waters at 1 mol/L, each in the continuum.", "cluster": {"centre": "Si2", "centre's_charge": 1.59, "centre's_neighbours": [{"atoms": "Si2–O10", "group": "O(Si), which leaves", "length_ang": 1.668, "bond_order": 0.71, "charge": -1.0, "hydrogen_bonds_accepted": 0}, {"atoms": "Si2–C1", "group": "CH₃", "length_ang": 1.86, "bond_order": 0.84, "charge": -0.91, "angle_from_the_leaving_atom": 107}, {"atoms": "Si2–C3", "group": "CH₃", "length_ang": 1.861, "bond_order": 0.84, "charge": -0.91, "angle_from_the_leaving_atom": 109}, {"atoms": "Si2–C4", "group": "CH₂(C)", "length_ang": 1.877, "bond_order": 0.78, "charge": -0.72, "angle_from_the_leaving_atom": 108}], "highest_filled_eV": -10.181, "lowest_empty_eV": 0.94}, "etchant_with_its_waters": {"molecules": "OH⁻ + 3 H₂O", "highest_filled_eV": -9.85}}, "mechanism": "associative: the centre takes a new group, and the bond breaks afterwards", "lowest_path_found": [{"point": "the reactants' complex", "molecules": "Si₂C₅H₁₃OF₃ + OH⁻ + 3 H₂O", "free_energy_at_25_C_kJ_per_mol": {"ωB97M-V": 32.3, "PBE0-D3(BJ)": 34.0, "r²SCAN-D4": 30.6, "LC-ωPBE-D3(BJ)": 36.2, "ωB97M-V in C-PCM": 42.2}, "energy_without_thermal_terms_by_ωB97M-V_kJ_per_mol": -29.7, "centre": "Si2", "centre's_charge": 1.58, "centre's_neighbours": [{"atoms": "Si2–O10", "group": "O(Si), which leaves", "length_ang": 1.68, "bond_order": 0.69, "charge": -0.99, "hydrogen_bonds_accepted": 1}, {"atoms": "Si2–C1", "group": "CH₃", "length_ang": 1.86, "bond_order": 0.84, "charge": -0.91, "angle_from_the_leaving_atom": 109}, {"atoms": "Si2–C3", "group": "CH₃", "length_ang": 1.858, "bond_order": 0.85, "charge": -0.91, "angle_from_the_leaving_atom": 107}, {"atoms": "Si2–C4", "group": "CH₂(C)", "length_ang": 1.875, "bond_order": 0.79, "charge": -0.71, "angle_from_the_leaving_atom": 107}], "imaginary_modes_counted_as_real_per_cm": ["2i"]}, {"point": "saddle 1", "what": "Between the two ends of its descents, Si2–O13 forms.", "unstable_mode_per_cm": "111i", "that_mode_mostly_changes": ["Si2–O13"], "free_energy_at_25_C_kJ_per_mol": {"ωB97M-V": 69.7, "PBE0-D3(BJ)": 77.8, "r²SCAN-D4": 70.1, "LC-ωPBE-D3(BJ)": 80.0, "ωB97M-V in C-PCM": 68.3}, "energy_without_thermal_terms_by_ωB97M-V_kJ_per_mol": -3.9, "centre": "Si2", "centre's_charge": 1.53, "centre's_neighbours": [{"atoms": "Si2–O10", "group": "O(Si), which leaves", "length_ang": 1.741, "bond_order": 0.6, "charge": -1.03, "hydrogen_bonds_accepted": 0}, {"atoms": "Si2–C1", "group": "CH₃", "length_ang": 1.878, "bond_order": 0.84, "charge": -0.88, "angle_from_the_leaving_atom": 101}, {"atoms": "Si2–C3", "group": "CH₃", "length_ang": 1.878, "bond_order": 0.84, "charge": -0.88, "angle_from_the_leaving_atom": 98}, {"atoms": "Si2–C4", "group": "CH₂(C)", "length_ang": 1.892, "bond_order": 0.79, "charge": -0.68, "angle_from_the_leaving_atom": 98}, {"atoms": "Si2–O13", "group": "OH", "length_ang": 2.448, "bond_order": 0.17, "charge": -0.89, "hydrogen_bonds_accepted": 2, "angle_from_the_leaving_atom": 178}]}, {"point": "intermediate 1", "what": "an adduct", "molecules": "Si₂C₅H₁₄O₂F₃⁻ + 3 H₂O", "free_energy_at_25_C_kJ_per_mol": {"ωB97M-V": 61.7, "PBE0-D3(BJ)": 73.1, "r²SCAN-D4": 65.6, "LC-ωPBE-D3(BJ)": 74.0, "ωB97M-V in C-PCM": 57.3}, "energy_without_thermal_terms_by_ωB97M-V_kJ_per_mol": -17.1, "centre": "Si2", "centre's_charge": 1.52, "centre's_neighbours": [{"atoms": "Si2–O10", "group": "O(Si), which leaves", "length_ang": 1.848, "bond_order": 0.48, "charge": -1.05, "hydrogen_bonds_accepted": 0}, {"atoms": "Si2–C1", "group": "CH₃", "length_ang": 1.893, "bond_order": 0.82, "charge": -0.87, "angle_from_the_leaving_atom": 94}, {"atoms": "Si2–C3", "group": "CH₃", "length_ang": 1.892, "bond_order": 0.82, "charge": -0.88, "angle_from_the_leaving_atom": 92}, {"atoms": "Si2–C4", "group": "CH₂(C)", "length_ang": 1.912, "bond_order": 0.77, "charge": -0.67, "angle_from_the_leaving_atom": 91}, {"atoms": "Si2–O13", "group": "OH", "length_ang": 1.967, "bond_order": 0.39, "charge": -0.85, "hydrogen_bonds_accepted": 2, "angle_from_the_leaving_atom": 177}]}, {"point": "saddle 2", "what": "Between the two ends of its descents, Si2–O10 breaks.", "unstable_mode_per_cm": "106i", "that_mode_mostly_changes": ["Si2–O10"], "free_energy_at_25_C_kJ_per_mol": {"ωB97M-V": 65.5, "PBE0-D3(BJ)": 77.9, "r²SCAN-D4": 70.9, "LC-ωPBE-D3(BJ)": 78.3, "ωB97M-V in C-PCM": 65.3}, "energy_without_thermal_terms_by_ωB97M-V_kJ_per_mol": -13.5, "centre": "Si2", "centre's_charge": 1.52, "centre's_neighbours": [{"atoms": "Si2–O10", "group": "O(Si), which leaves", "length_ang": 2.335, "bond_order": 0.2, "charge": -1.06, "hydrogen_bonds_accepted": 1}, {"atoms": "Si2–C1", "group": "CH₃", "length_ang": 1.878, "bond_order": 0.85, "charge": -0.86, "angle_from_the_leaving_atom": 82}, {"atoms": "Si2–C3", "group": "CH₃", "length_ang": 1.882, "bond_order": 0.84, "charge": -0.88, "angle_from_the_leaving_atom": 82}, {"atoms": "Si2–C4", "group": "CH₂(C)", "length_ang": 1.896, "bond_order": 0.79, "charge": -0.68, "angle_from_the_leaving_atom": 86}, {"atoms": "Si2–O12", "group": "OH", "length_ang": 1.775, "bond_order": 0.58, "charge": -0.91, "hydrogen_bonds_accepted": 1, "angle_from_the_leaving_atom": 173}]}, {"point": "the products' complex", "molecules": "SiC₅H₁₁OF₃ + SiH₃O⁻ + 3 H₂O", "free_energy_at_25_C_kJ_per_mol": {"ωB97M-V": 3.2, "PBE0-D3(BJ)": 4.8, "r²SCAN-D4": -2.5, "LC-ωPBE-D3(BJ)": 10.8, "ωB97M-V in C-PCM": 3.8}, "energy_without_thermal_terms_by_ωB97M-V_kJ_per_mol": -72.1, "centre": "Si2", "centre's_charge": 1.59, "centre's_neighbours": [{"atoms": "Si2–O10", "group": "O(Si), which leaves", "length_ang": 3.682, "bond_order": 0, "charge": -1.04, "hydrogen_bonds_accepted": 3}, {"atoms": "Si2–C1", "group": "CH₃", "length_ang": 1.864, "bond_order": 0.84, "charge": -0.91}, {"atoms": "Si2–C3", "group": "CH₃", "length_ang": 1.866, "bond_order": 0.82, "charge": -0.91}, {"atoms": "Si2–C4", "group": "CH₂(C)", "length_ang": 1.882, "bond_order": 0.77, "charge": -0.71}, {"atoms": "Si2–O12", "group": "OH", "length_ang": 1.665, "bond_order": 0.76, "charge": -0.92, "hydrogen_bonds_accepted": 1}], "imaginary_modes_counted_as_real_per_cm": ["28i"]}], "barrier": {"at_25_C_kJ_per_mol": {"ωB97M-V": 69.7, "PBE0-D3(BJ)": 77.9, "r²SCAN-D4": 70.9, "LC-ωPBE-D3(BJ)": 80.0, "ωB97M-V in C-PCM": 68.3}, "range_over_the_methods_kJ_per_mol": 11.7, "that_range_as_percent_of_ωB97M-V's_barrier": 17, "by_ωB97M-V_it_runs": "from the separate reactants to saddle 1", "its_parts_by_ωB97M-V_kJ_per_mol": {"energy_in_a_vacuum": -72.0, "the_continuum": 68.1, "zero_point_energy": 11.9, "thermal_enthalpy": -3.4, "minus_T_times_entropy": 65.1}, "the_same_rise_by_the_structures'_B3LYP-D4_kJ_per_mol": 82.6}, "rates": [{"celsius": 25, "barrier_by_ωB97M-V_kJ_per_mol": 69.7, "log10_of_the_rate_per_second_with_1_mol_per_L_of_etchant": {"ωB97M-V": 0.6, "PBE0-D3(BJ)": -0.9, "r²SCAN-D4": 0.4, "LC-ωPBE-D3(BJ)": -1.2, "ωB97M-V in C-PCM": 0.8}, "log10_of_the_dilute_rate_constant_from_the_separate_reactants_by_ωB97M-V_L_per_mol_s": 0.6}, {"celsius": 80, "barrier_by_ωB97M-V_kJ_per_mol": 81.6, "log10_of_the_rate_per_second_with_1_mol_per_L_of_etchant": {"ωB97M-V": 0.8, "PBE0-D3(BJ)": -0.4, "r²SCAN-D4": 0.7, "LC-ωPBE-D3(BJ)": -0.7, "ωB97M-V in C-PCM": 1.0}}], "net_reaction": {"about": "That bond's reaction with the neutral reagent, between separate molecules in the continuum with no explicit water, each at 1 mol/L but for water, which is pure. Against eight measured equilibria, ωB97M-V's net reactions are 28 kJ/mol (109%) too favourable for the four in which HF replaces a borate's OH, and 6 (47%) off on average for the rest.", "smiles": "C[Si](C)(CCC(F)(F)F)O[SiH3] + O >> C[Si](C)(O)CCC(F)(F)F + O[SiH3]", "free_energy_at_25_C_kJ_per_mol": {"ωB97M-V": 9.0, "PBE0-D3(BJ)": 10.0, "r²SCAN-D4": 8.2, "LC-ωPBE-D3(BJ)": 11.9, "CCSD(T)": 10.8, "ωB97M-V in C-PCM": 9.5}, "energy_without_thermal_terms_by_ωB97M-V_kJ_per_mol": 23.0}, "starts_in_the_search": 8918, "series": ["Si(CH₃)₂R–OSiH₃, in which what changes is the group R on the centre", "Si(CH₂CH₂CF₃)(CH₃)₂–OSiH₃ with each etchant"], "structures_ang": {"the separate cluster": ["C 1.300 1.861 0.999", "Si 1.043 0.350 -0.054", "C 2.277 0.244 -1.443", "C -0.697 0.297 -0.756", "C -1.802 0.377 0.301", "C -3.194 0.313 -0.276", "F -3.443 -0.852 -0.925", "F -4.148 0.423 0.682", "F -3.440 1.302 -1.170", "O 1.231 -0.974 0.943", "Si 1.096 -2.605 1.020", "H 1.155 2.775 0.399", "H 2.322 1.883 1.412", "H 0.588 1.888 1.839", "H 3.309 0.241 -1.055", "H 2.130 -0.675 -2.035", "H 2.170 1.107 -2.121", "H -0.795 -0.633 -1.342", "H -0.792 1.131 -1.472", "H -1.748 1.317 0.871", "H -1.731 -0.449 1.026", "H 2.011 -3.254 0.046", "H -0.296 -3.029 0.720", "H 1.455 -3.039 2.391"], "the reactants' complex": ["C 3.259 1.527 1.019", "Si 1.740 0.472 0.820", "C 1.745 -0.997 1.956", "C 0.198 1.515 1.046", "C -1.096 0.744 0.770", "C -2.336 1.597 0.832", "F -2.533 2.157 2.051", "F -3.459 0.883 0.558", "F -2.319 2.622 -0.055", "O 1.694 -0.118 -0.752", "Si 1.884 0.470 -2.281", "O -2.005 -2.230 -1.398", "O 0.525 -2.786 -0.933", "O -3.089 -2.328 0.970", "O -2.006 -0.019 -2.786", "H 4.175 0.940 0.843", "H 3.308 1.939 2.041", "H 3.252 2.374 0.313", "H 2.614 -1.646 1.759", "H 1.801 -0.658 3.004", "H 0.831 -1.601 1.841", "H 0.199 1.918 2.073", "H 0.280 2.379 0.365", "H -1.087 0.289 -0.231", "H -1.244 -0.072 1.494", "H 1.450 -0.578 -3.231", "H 3.310 0.803 -2.525", "H 1.067 1.694 -2.472", "H -2.401 -2.917 -1.953", "H 0.947 -1.914 -0.835", "H -0.447 -2.581 -1.124", "H -2.679 -2.282 0.038", "H -3.318 -1.413 1.182", "H -2.242 0.688 -2.170", "H -2.018 -0.872 -2.229"], "saddle 1": ["C 1.803 1.610 -1.269", "Si 1.033 0.843 0.263", "C 2.140 -0.071 1.473", "C -0.763 0.277 0.084", "C -1.373 -0.167 1.416", "C -2.826 -0.550 1.318", "F -3.324 -0.982 2.506", "F -3.620 0.480 0.932", "F -3.053 -1.551 0.432", "O 0.736 2.262 1.226", "Si -0.178 3.605 1.200", "O 0.172 -1.133 -3.239", "O 1.425 -1.206 -1.018", "O -1.417 -3.183 -2.175", "O 0.308 -3.253 0.033", "H 2.802 1.188 -1.463", "H 1.906 2.701 -1.162", "H 1.187 1.409 -2.159", "H 1.660 -1.000 1.817", "H 2.358 0.549 2.357", "H 3.095 -0.354 1.003", "H -1.329 1.140 -0.310", "H -0.853 -0.526 -0.657", "H -0.852 -1.046 1.826", "H -1.315 0.626 2.178", "H -1.588 3.317 1.581", "H 0.368 4.592 2.169", "H -0.200 4.240 -0.148", "H -0.246 -0.262 -3.289", "H 0.714 -1.123 -2.355", "H 2.380 -1.314 -1.116", "H -0.952 -2.446 -2.633", "H -0.895 -3.285 -1.345", "H -0.091 -2.968 0.867", "H 0.789 -2.418 -0.343"], "intermediate 1": ["C 1.810 1.616 -1.329", "Si 1.066 0.669 0.132", "C 2.207 -0.043 1.464", "C -0.800 0.253 0.116", "C -1.314 -0.161 1.498", "C -2.786 -0.472 1.536", "F -3.203 -0.833 2.779", "F -3.562 0.582 1.174", "F -3.136 -1.494 0.715", "O 0.753 2.187 1.136", "Si -0.179 3.497 0.997", "O 0.058 -1.098 -3.191", "O 1.317 -0.998 -0.882", "O -1.553 -3.128 -2.088", "O 0.158 -3.133 0.146", "H 2.738 1.132 -1.675", "H 2.035 2.669 -1.099", "H 1.110 1.598 -2.181", "H 1.716 -0.900 1.956", "H 2.473 0.688 2.242", "H 3.138 -0.431 1.017", "H -1.348 1.149 -0.221", "H -1.023 -0.541 -0.610", "H -0.805 -1.066 1.863", "H -1.146 0.630 2.244", "H -1.529 3.309 1.610", "H 0.445 4.664 1.685", "H -0.416 3.902 -0.422", "H -0.381 -0.243 -3.309", "H 0.558 -1.015 -2.318", "H 2.256 -1.170 -1.041", "H -1.084 -2.407 -2.566", "H -1.018 -3.224 -1.268", "H 0.650 -2.329 -0.213", "H 0.795 -3.860 0.104"], "saddle 2": ["C -0.525 -0.909 -1.751", "Si 0.487 -0.466 -0.232", "C 1.378 1.172 0.025", "C 0.039 -1.395 1.359", "C 0.290 -0.586 2.634", "C -0.091 -1.309 3.899", "F 0.580 -2.477 4.068", "F 0.166 -0.567 5.008", "F -1.409 -1.624 3.955", "O -1.388 0.854 0.207", "Si -2.855 0.467 0.722", "O 1.912 -1.388 -0.752", "O 2.613 -0.163 -3.082", "O -1.112 2.607 -1.701", "O 0.904 2.059 -3.590", "H -0.034 -1.702 -2.338", "H -0.662 -0.035 -2.403", "H -1.526 -1.260 -1.462", "H 0.849 1.860 0.696", "H 1.521 1.678 -0.942", "H 2.382 0.980 0.440", "H 0.631 -2.324 1.389", "H -1.018 -1.700 1.309", "H 1.353 -0.320 2.741", "H -0.283 0.353 2.629", "H -3.303 -0.905 0.314", "H -2.993 0.496 2.214", "H -3.908 1.401 0.202", "H -1.244 1.920 -0.964", "H 2.397 -0.659 -2.248", "H 2.481 -0.807 -3.793", "H 1.433 1.272 -3.339", "H -1.955 2.629 -2.178", "H 2.666 -1.320 -0.148", "H 0.224 2.168 -2.888"], "the products' complex": ["C 1.930 -2.173 -1.485", "Si 1.088 -0.513 -1.384", "C 1.603 0.592 -2.798", "C -0.785 -0.695 -1.414", "C -1.336 -1.578 -0.290", "C -2.837 -1.546 -0.171", "F -3.471 -1.967 -1.295", "F -3.285 -2.341 0.835", "F -3.319 -0.304 0.089", "O -0.018 1.926 1.142", "Si -0.775 3.099 0.340", "O 1.529 0.160 0.073", "O 1.917 1.975 3.006", "O -1.106 0.297 2.906", "O 1.374 -1.040 2.580", "H 3.026 -2.060 -1.445", "H 1.624 -2.827 -0.652", "H 1.675 -2.681 -2.430", "H 2.696 0.740 -2.804", "H 1.125 1.582 -2.717", "H 1.314 0.151 -3.766", "H -1.087 -1.091 -2.399", "H -1.211 0.321 -1.343", "H -0.949 -1.269 0.692", "H -1.055 -2.632 -0.433", "H -2.265 3.016 0.471", "H -0.394 4.468 0.810", "H -0.486 3.068 -1.127", "H 0.926 0.892 0.443", "H 1.203 2.065 2.317", "H 1.995 1.010 3.100", "H -1.862 -0.152 2.502", "H -0.773 0.939 2.207", "H 0.474 -0.701 2.785", "H 1.514 -0.733 1.656"]}, "run_times": ["search by a learned potential (OrbMol-v2) plus a model of solvation (35 atoms): 1,265 s on 32 vCPUs (AMD EPYC).", "convergence of saddles, with the descents to their ends, by B3LYP-D4 in C-PCM water, in PySCF, 2 runs (35 atoms): 1,166 to 1,304 s each on 16 vCPUs (AMD EPYC).", "relaxation of the lowest candidates by B3LYP-D4 in C-PCM water, in PySCF, 4 runs (35 atoms): 63 to 933 s each on 16 vCPUs (AMD EPYC).", "vibrations by B3LYP-D4 in C-PCM water, in PySCF, 5 runs (35 atoms): 868 to 1,987 s each on 32 vCPUs (AMD EPYC).", "search by a learned potential (OrbMol-v2) plus a model of solvation, 3 runs (11 to 24 atoms): 64 to 298 s each on 16 vCPUs (AMD EPYC).", "relaxation of the lowest candidates by B3LYP-D4 in C-PCM water, in PySCF, 2 runs (21 to 24 atoms): 210 to 624 s each on 8 vCPUs (AMD EPYC).", "vibrations by B3LYP-D4 in C-PCM water, in PySCF, 2 runs (21 to 24 atoms): 392 to 483 s each on 16 vCPUs (AMD EPYC, Intel Xeon).", "relaxation of the lowest candidates by B3LYP-D4 in C-PCM water, in PySCF, 3 runs (3 to 11 atoms): 17 to 108 s each on 4 vCPUs (AMD EPYC).", "vibrations by B3LYP-D4 in C-PCM water, in PySCF, 3 runs (3 to 11 atoms): 7 to 101 s each on 4 vCPUs (AMD EPYC).", "search by a learned potential (OrbMol-v2) plus a model of solvation, 2 runs (3 to 6 atoms): 10 to 18 s each on 4 vCPUs (AMD EPYC).", "def2-TZVPD single points in PySCF, in four functionals in SMD water, and in ωB97M-V also in C-PCM and a vacuum, 5 runs (35 atoms): 1,015 to 1,275 s each on 8 vCPUs (AMD EPYC, Intel Xeon).", "def2-TZVPD single points in PySCF, in four functionals in SMD water, and in ωB97M-V also in C-PCM and a vacuum, 5 runs (3 to 24 atoms): 18 to 743 s each on 4 vCPUs (AMD EPYC, Intel Xeon)."]}